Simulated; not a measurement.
{"formula": "Sr2Ir4GeSb3", "space_group": "P-4m2", "property": "electric field gradients and quadrupole couplings", "method": {"name": "r²SCAN", "program": "dft", "known_error": "These runs use's own PAW data, which differ from the ground state's."}, "notes": ["The gradients are for atoms at rest. Vzz is the tensor's principal value of largest size. A coupling is the size of eQVzz/h, for the isotope's tabulated quadrupole moment Q (Stone, IAEA, INDC(NDS)-0833, 2021). A site's number counts its element's sites in the structure's order.", "Spin–orbit coupling is left out, which can move the gradients at and beside Ir and Sb. In our tests it moved some heavy elements' by next to nothing, and Bi's in Bi₂Se₃ by over half."], "caution": "Some of these results are doubtful; see the notes after them.", "structure": {"cell": {"a": 4.439, "c": 10.755}, "sites": [["Sr", "2g", 0, 0.5, 0.2577], ["Ir", "1a", 0, 0, 0], ["Ir", "1b", 0.5, 0.5, 0], ["Ir", "2g", 0, 0.5, 0.6208], ["Ge", "1c", 0.5, 0.5, 0.5], ["Sb", "1d", 0, 0, 0.5], ["Sb", "2g", 0, 0.5, 0.8635]], "relaxed_in": "r²SCAN", "starting_structure": "a calculated one from the Alexandria database"}, "values": {"sites": {"Sr": {"Vzz_1e21_V_per_m2": 1.85, "asymmetry": 0.19, "isotope": "87Sr", "quadrupole_coupling_size_MHz": 13.7, "highest_NQR_line_MHz": 2.27}, "Ir1": {"Vzz_1e21_V_per_m2": -7.31, "asymmetry": 0.0, "Vzz_axis": "along c", "isotope": "191Ir", "quadrupole_coupling_size_MHz": 144, "highest_NQR_line_MHz": 72.1}, "Ir2": {"Vzz_1e21_V_per_m2": -6.29, "asymmetry": 0.0, "Vzz_axis": "along c", "isotope": "191Ir", "quadrupole_coupling_size_MHz": 124, "highest_NQR_line_MHz": 62.1}, "Ir3": {"Vzz_1e21_V_per_m2": 10.4, "asymmetry": 0.04, "Vzz_axis": "at right angles to c", "isotope": "191Ir", "quadrupole_coupling_size_MHz": 204, "highest_NQR_line_MHz": 102}, "Ge": {"Vzz_1e21_V_per_m2": -6.99, "asymmetry": 0.0, "isotope": "73Ge", "quadrupole_coupling_size_MHz": 33.1, "highest_NQR_line_MHz": 5.52}, "Sb1": {"Vzz_1e21_V_per_m2": -11.7, "asymmetry": 0.0, "isotope": "121Sb", "quadrupole_coupling_size_MHz": 154, "highest_NQR_line_MHz": 46.1}, "Sb2": {"Vzz_1e21_V_per_m2": -7.07, "asymmetry": 0.13, "isotope": "121Sb", "quadrupole_coupling_size_MHz": 92.8, "highest_NQR_line_MHz": 27.7}}}, "ground_state": {"method": "r²SCAN", "program": "dft", "energy_above_hull_meV_per_atom": 44, "magnetic_order": "none"}, "notes_on_the_results": {"notes": ["By Löwdin's projections in the DFT code, Ir1's d orbitals hold 8.21 electrons, and dxy + dx²−y² − (dxz + dyz)/2 − dz² is −0.19, with z along the axis of Vzz; Ir2's d orbitals hold 8.20 electrons, and dxy + dx²−y² − (dxz + dyz)/2 − dz² is −0.18, with z along the axis of Vzz; Ir3's d orbitals hold 8.24 electrons, and dxy + dx²−y² − (dxz + dyz)/2 − dz² is +0.08, with z along the axis of Vzz. These counts move charge from anions to cations, so they compare only between sites with like neighbours, and to about 0.03 electron. A positive imbalance makes Vzz more positive, but uneven p orbitals, which aren't counted, often outweigh it.", "The gradient at Ir1, Ir2 and Ir3 is less sure than the known error says.", "At Sr, Ge, Sb1 and Sb2, a coarser mesh of k-points may change the gradient by up to a quarter, or by 0.04 × 10²¹ V/m² where it is small."]}, "run_times": {"this_property": ["r²SCAN single point with electric field gradients (10 atoms, 1,960 k-points): 3.1 min on 4 vCPUs (Intel Xeon).", "r²SCAN single point with electric field gradients on a coarser k-mesh as a check (10 atoms, 864 k-points): 92 s on 4 vCPUs (Intel Xeon).", "r²SCAN single point (10 atoms, 384 k-points): 41 s on 4 vCPUs (AMD EPYC).", "Together these used 21 vCPU-minutes."]}}